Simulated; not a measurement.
{"formula": "Mg5Au2", "space_group": "C2/c", "property": "plasma frequency and Fermi velocity", "method": {"name": "r²SCAN", "program": "The DFT code and BoltzTraP2 26.3.1", "known_error": "In our tests on 28 metals, its plasma frequencies missed the measured ones by 13% in the median and were mostly too high, most of all in the magnets Fe and FeSn, at 1.7 and 2.6 times the measured."}, "notes": ["BoltzTraP2 interpolated the bands from 4858 irreducible k-points. The sums over the Fermi surface are at 300 K, without spin–orbit coupling. The plasma frequency is Drude's, unscreened. All electrons are taken to have one mean free path λ, which isn't calculated. Correlations that make electrons heavier are left out."], "values": {"plasma_frequency_eV": 4.73, "rms_fermi_velocity_1e5_m_per_s": 7.63, "resistivity_times_mean_free_path_1e-16_ohm_m2": 18.0, "lowest_plasma_frequency_eV": 4.2, "highest_plasma_frequency_eV": 5.44, "resistivity_times_mean_free_path_along_best_axis_1e-16_ohm_m2": 14.5, "resistivity_times_mean_free_path_along_worst_axis_1e-16_ohm_m2": 21.8}, "structure": {"cell": {"a": 14.058, "b": 5.3, "c": 7.708, "beta": 99.23}, "sites": [["Mg", "4e", 0, 0.1582, 0.25], ["Mg", "8f", 0.0924, 0.341, 0.9291], ["Mg", "8f", 0.2191, 0.1156, 0.3258], ["Au", "8f", 0.1047, 0.1775, 0.5826]], "relaxed_in": "r²SCAN", "starting_structure": "a guess, made by putting other elements into another crystal's structure, and relaxing or resizing it with learned potentials"}, "ground_state": {"method": "r²SCAN", "program": "dft", "energy_above_hull_meV_per_atom": 24, "magnetic_order": "none"}, "notes_on_the_results": {"notes": ["The plasma frequency is 5.44 eV at 19° from [10−1], 4.47 along b and 4.20 at 14° from [101], with a root mean square of 4.73. On their own k-mesh, these sums have 0.30 states per eV and atom at the Fermi level.", "The resistivity times λ is 14.5 × 10⁻¹⁶ Ω m² at 14° from [10−1], 19.2 along b and 21.8 at 19° from [101], with a harmonic mean of 18.0.", "The remaining notes are on the crystal's structure and ground state.", "Another structure of this formula, one from Alexandria in space group Ibam, lies 11 meV per atom below the crystal."]}, "run_times": {"this_property": ["r²SCAN single point with band energies, 13 runs (14 atoms, 160 k-points): from 23 s (bands at 320 k-points) to 2.1 min (bands at 1,214 k-points) on 16 vCPUs, summing to 11 min.", "BoltzTraP2, band interpolation and Boltzmann transport, 4 runs (14 atoms): from 6 s (6 bands, 85 irreducible k-points) to 16 s (7 bands, 1,662 irreducible k-points) on 4 vCPUs (AMD EPYC), summing to 40 s.", "BoltzTraP2, band interpolation and Boltzmann transport (14 atoms, 7 bands, 4,858 irreducible k-points): 53 s on 32 vCPUs (AMD EPYC).", "Together these used 3.4 vCPU-hours."]}}